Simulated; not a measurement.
{"formula": "Ca2Zn3Si", "space_group": "Fmmm", "property": "surface energy and work function", "of": {"face": "(0 1 0)", "termination": "half a plane of CaZn2, with CaZnSi at 2.23 Å beneath it as cut"}, "method": {"name": "r²SCAN on a slab", "program": "dft", "known_error": "In our r²SCAN tests, work functions were 0.2 eV too low on average and up to 0.7 (37 faces of 16 crystals), and five elements' mean surface energies within 21% of measurement; compounds' are untested."}, "notes": ["The surface stress is rough: in our test on one face of a metal, it went from 0.8 to 1.9 N/m with the mesh and the thickness.", "The cut leaves half of one plane on each side, and a face that ends in a whole plane can have very different values.", "The cut breaks 28.3 Ca–Zn (3.13 to 3.15 Å), 7.1 Ca–Si (3.16 Å), 7.1 Zn–Si (2.48 Å) and 3.5 Ca–Ca (3.73 Å) bonds per nm², for the two new faces together.", "The slab is bare and stoichiometric. A learned potential (PET-OMat) chose its cut and starting positions, from which r²SCAN relaxed it, with its middle held. A reconstruction may have been missed, and no other thickness was tried."], "structure": {"cell": {"a": 7.467, "b": 8.794, "c": 15.146}, "sites": [["Ca", "8f", 0.25, 0.25, 0.25], ["Ca", "8g", 0.2429, 0, 0], ["Zn", "8i", 0, 0, 0.1691], ["Zn", "16m", 0, 0.2451, 0.4163], ["Si", "8i", 0, 0, 0.3354]], "relaxed_in": "r²SCAN", "starting_structure": "a calculated one from the Alexandria database", "slab": {"atoms": 36, "thickness_A": 13.2, "surface_cell": {"a": 7.47, "b": 8.44, "gamma": 116.2}}}, "values": {"surface_energy_J_per_m2": 1.25, "work_function_eV": 3.34, "tensile_surface_stress_averaged_over_directions_N_per_m": 0.7, "outer_atoms_move_out_from_slab_middle_A": {"Ca": -0.55, "Zn": -0.12}}, "ground_state": {"method": "r²SCAN", "program": "dft", "energy_above_hull_meV_per_atom": 40, "magnetic_order": "none"}, "notes_on_the_results": {"notes": ["Relaxing forms new Zn–Si bonds of 2.73 Å in place of severed ones."]}, "run_times": {"this_property": ["The learned potential PET-OMat, first guess at the structure, which DFT may not use (12 atoms): 9 s on 4 vCPUs (Intel Xeon).", "The learned potential PET-OMat, screening and relaxations of candidate slabs, 4 runs (at most 112 atoms): from 80 s (1 face) to 8.4 min (13 faces) on 16 vCPUs, summing to 15 min.", "r²SCAN relaxation in a fixed cell, 6 runs (cell with vacuum): from 21 s (48 atoms, 25 k-points, 5 steps) to 87 s (48 atoms, 25 k-points, 4 steps) on 16 vCPUs, summing to 5.6 min.", "r²SCAN single point, 9 runs: from 26 s (12 atoms, 840 k-points) to 2.6 min (24 atoms, 504 k-points) on 16 vCPUs, summing to 9.7 min.", "r²SCAN single point (12 atoms, 910 k-points): 2.8 min on 4 vCPUs (Intel Xeon 6975P-C).", "Together these used 8.2 vCPU-hours.", "These runs were for 6 cuts of its faces together."]}}